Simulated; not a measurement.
{"formula": "CsCd4Sb3", "space_group": "P4/mmm", "property": "optical response and colour of a metal", "method": {"name": "r²SCAN+rVV10", "program": "dft", "known_error": "In our tests on 21 metals, its reflectance near 633 nm missed the measured one by 4 percentage points in the median, but by 19 to 28 in copper, TiN and AuAl₂, and in an earlier test by 38 in VN."}, "notes": ["The spectrum is that of independent particles, without local fields or spin–orbit coupling. The free electrons' damping isn't calculated, but taken as 0.1 eV. The transitions between bands are smeared by 0.1 eV, and their lifetimes, which would smooth peaks and dips, are left out.", "A reflectance is a flat surface's at normal incidence, and the colour is that of its mirror reflection in daylight. They and ε are means over polarisations. The film is free-standing and has that mean ε, and the sunlight is AM1.5G. The sphere is far smaller than the wavelength, and a value for a range is a mean over photon energy. The dip is the lowest clear local minimum from 390 to 750 nm, and its place is only rough."], "caution": "Some of these results are doubtful; see the notes after them.", "structure": {"cell": {"a": 4.71, "c": 11.435}, "sites": [["Cs", "1a", 0, 0, 0], ["Cd", "4i", 0, 0.5, 0.3363], ["Sb", "1b", 0, 0, 0.5], ["Sb", "2h", 0.5, 0.5, 0.1929]], "relaxed_in": "r²SCAN+rVV10", "starting_structure": "a calculated one, made by putting other elements into a structure from the Materials Project or the Crystallography Open Database and relaxing it with the learned potential PET-OMat"}, "values": {"unscreened_plasma_energy_of_free_electrons_eV": null, "polarisation_of_plasmon_and_onset": "none, as they are those of the mean ε", "lowest_plasmon_eV": null, "interband_onset_eV": null, "reflectance_percent": {"450 nm": 52, "550 nm": 49, "633 nm": 47, "650 nm": 47}, "permittivity_at_633_nm": {"ε1": 23, "ε2": 14}, "dip_in_reflectance": {"wavelength_nm": 410, "reflectance_percent": 47}, "interband_ε2": {"0.5 eV": 0.5, "0.75 eV": 0.35, "1 eV": 1.1, "1.25 eV": 2.5, "1.5 eV": 3.3, "2 eV": 15, "3 eV": 17, "5 eV": 6.2}, "colour_CIELAB": {"L*": 75, "a*": 0, "b*": -2, "C*": 2}, "sunlight_absorbed_by_an_opaque_piece_percent": 57, "daylight_through_a_10_nm_film_percent": 21, "width_of_hyperbolic_range_eV": 0.0, "absorption_of_a_small_sphere_in_water_um2_per_um3": {"400 to 700 nm": 8.2, "700 to 1350 nm": 0.84}, "mean_interband_ε2_from_800_to_2500_nm": 1.5}, "ground_state": {"method": "r²SCAN+rVV10", "program": "dft", "energy_above_hull_meV_per_atom": 1, "magnetic_order": "none"}, "notes_on_the_results": {"notes": ["In this method it is a semimetal, whose few free carriers depend on how the Fermi level is smeared. Their plasma energy comes out about 0.7 eV (0.9 across c and 0.1 along c), which is too rough to count as a value, and the plasmon gets none either.", "Up to 8 eV, the mean ε₂ of the transitions between bands has local peaks of 22 at 2.6 eV and 21 at 3.4 eV. It is already over 1 at 0.3 eV, the lowest energy that is looked at, so no onset is given. But it falls under 1 higher up. Counting only energies below 5 eV, it stays there longest from 0.38 eV, and that stretch ends at 0.98 eV.", "The absorption of a small sphere of it in water has no strong, clear peak between 0.5 and 5 eV, but rises to 84 μm² per μm³ by 5 eV. The sphere's plasmon needs ε₁ near −3.5 and a small ε₂.", "From 3.35 eV to 3.45 eV, ε₁ is negative for one polarisation and positive for another. But to count as hyperbolic it has to be larger in size than ε₂ in both, and no such range is 0.05 eV wide. Within that stretch it comes nearest at 3.41 eV, where ε is −1.7 + 19i across c and 2.1 + 25i along c.", "The remaining notes are on the crystal's structure and ground state.", "The ground state's bands, in r²SCAN+rVV10, touch or overlap only slightly, and that functional can close a real gap.", "Spin–orbit coupling takes the ground state's density of states at the Fermi level from 0.07 to 0.04 per eV per atom."]}, "run_times": {"this_property": ["r²SCAN+rVV10 single point with independent-particle optics (8 atoms, 256 k-points, 128-point k-mesh for the optics, 137 bands, k·p interpolation between the k-points): 2.0 min on 4 vCPUs (Intel Xeon)."]}}